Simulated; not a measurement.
{"formula": "YScRh2", "space_group": "P4/mmm", "property": "optical response and colour of a metal", "method": {"name": "r²SCAN", "program": "dft", "known_error": "In our tests on 21 metals, its reflectance near 633 nm missed the measured one by 4 percentage points in the median, but by 19 to 28 in copper, TiN and AuAl₂, and in an earlier test by 38 in VN."}, "notes": ["The spectrum is that of independent particles, without local fields or spin–orbit coupling. The free electrons' damping isn't calculated, but taken as 0.1 eV. The transitions between bands are smeared by 0.1 eV, and their lifetimes, which would smooth peaks and dips, are left out.", "A reflectance is a flat surface's at normal incidence, and the colour is that of its mirror reflection in daylight. They and ε are means over polarisations. The film is free-standing and has that mean ε, and the sunlight is AM1.5G. The sphere is far smaller than the wavelength, and a value for a range is a mean over photon energy. The dip is the lowest clear local minimum from 390 to 750 nm, and its place is only rough.", "The lowest plasmon is taken as the first energy at which ε₁ rises through zero with an ε₂ under 2, or under 5 if that zero is sharp. The strongest peak of energy loss can lie far higher. Over 8 eV ε₁ often grazes zero, so the plasmon can be many eV wide, and another zero could have counted. Its energy hasn't been tested against measurement."], "values": {"unscreened_plasma_energy_of_free_electrons_eV": 4.73, "least_unscreened_plasma_energy_over_polarisations_eV": 4.67, "polarisation_of_plasmon_and_onset": "none, as they are those of the mean ε", "lowest_plasmon_eV": 10.92, "interband_onset_eV": null, "reflectance_percent": {"450 nm": 30, "550 nm": 45, "633 nm": 55, "650 nm": 56}, "permittivity_at_633_nm": {"ε1": -4.8, "ε2": 10}, "dip_in_reflectance": {"wavelength_nm": 450, "reflectance_percent": 30}, "interband_ε2": {"0.5 eV": 83, "0.75 eV": 46, "1 eV": 35, "1.25 eV": 21, "1.5 eV": 15, "2 eV": 9.8, "3 eV": 7.5, "5 eV": 11}, "plasmonic_quality_−ε1/ε2_at_633_nm": 0.47, "colour_CIELAB": {"L*": 73, "a*": 4, "b*": 19, "C*": 19}, "sunlight_absorbed_by_an_opaque_piece_percent": 40, "daylight_through_a_10_nm_film_percent": 45, "width_of_hyperbolic_range_eV": 0.0, "absorption_of_a_small_sphere_in_water_um2_per_um3": {"400 to 700 nm": 23, "700 to 1350 nm": 5.9}, "mean_interband_ε2_from_800_to_2500_nm": 36}, "structure": {"cell": {"a": 3.295, "c": 6.708}, "sites": [["Y", "1a", 0, 0, 0], ["Sc", "1b", 0, 0, 0.5], ["Rh", "2h", 0.5, 0.5, 0.2689]], "relaxed_in": "r²SCAN", "starting_structure": "a calculated one from the Alexandria database"}, "ground_state": {"method": "r²SCAN", "program": "dft", "energy_above_hull_meV_per_atom": 27, "magnetic_order": "none"}, "notes_on_the_results": {"notes": ["The free electrons' plasma energy is 4.73 eV (4.7 across c and 4.9 along c). The mean ε₁ first rises through zero at 2.43 eV, but with an ε₂ of 7.2 that is too damped to count as a plasmon. The lowest zero that is sharp, or has little loss, is the plasmon at 10.92 eV.", "Up to 8 eV, the mean ε₂ of the transitions between bands has a local peak of 17 at 4.4 eV. It is already over 1 at 0.3 eV, the lowest energy that is looked at, so no onset is given. A clear window, in which it stays under 1 just above the plasmon, is looked for only where the plasmon lies under 5 eV.", "Between 0.5 and 5 eV, a small sphere of it in water absorbs with its most prominent peak at 2.36 eV, where its cross-section for each volume is 30 μm² per μm³ and ε is −0.78 + 7.1i for the polarisation that absorbs most. By 5 eV that cross-section has risen further, to 47. The sphere's plasmon needs ε₁ near −3.5 and a small ε₂.", "From 4.40 eV to 4.52 eV, ε₁ is negative for one polarisation and positive for another. But to count as hyperbolic it has to be larger in size than ε₂ in both, and no such range is 0.05 eV wide. Within that stretch it comes nearest at 4.47 eV, where ε is −1.1 + 17i across c and 1.3 + 17i along c."]}, "run_times": {"this_property": ["r²SCAN single point with independent-particle optics (4 atoms, 784 k-points, 196-point k-mesh for the optics, 71 bands, k·p interpolation between the k-points): 30 s on 4 vCPUs (AMD EPYC)."]}}